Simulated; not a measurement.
{"series": "C in place of Si at the dislocations of 4H-SiC", "what_changes": "the dislocation", "about": "These values are gathered from the members' own records, and the series may have further members that aren't given here. A pair of members is compared in the methods that have both. The methods disagree on it if two put it in opposite orders, each by more than any stated margin, and it's otherwise too close to tell if one is within that margin. Signs are counted likewise. A percentage is null where the mean size is within the margin. Agreement between methods doesn't show that they're right.", "quantities": [{"quantity": "the binding energy at the best place found, with the Fermi level at mid-gap unless a note says otherwise, in eV (positive for attraction)", "methods_and_checks": ["Plane-wave PAW DFT, on periodic arrays of dislocations 1 to 4 nm apart. r²SCAN relaxed the structures, and the other methods are single points. This kind of calculation missed its small check against measurements. In Si, r²SCAN binds neutral O 44% and neutral B 90% more strongly than measured, and neutral Au 53% more weakly, though measurements average over sites. A weaker check of sites, mostly against images of nitride alloys, passed with 9 of 10: in eight cases in GaN, AlN and diamond (four from one experiment) r²SCAN puts the solute on the observed side of the core, as its size alone would, and in GaN it picks the dislocation that gathers more Al, but not the one that gathers more Mg. Binding energies in other hosts, and the charge levels, are unchecked."], "members": [{"member": "basal 30° Shockley partial (C core)", "r²SCAN": 0.66, "HSE06": 0.64, "dielectric-dependent r²SCAN hybrid": 0.67}, {"member": "basal 30° Shockley partial (Si core)", "r²SCAN": 1.64, "HSE06": 1.6, "dielectric-dependent r²SCAN hybrid": 1.69}, {"member": "basal 90° Shockley partial (C core; double period)", "r²SCAN": 1.01, "HSE06": 1.03, "dielectric-dependent r²SCAN hybrid": 1.04}, {"member": "basal 90° Shockley partial (C core; single period)", "note": "Its record lists doubts.", "r²SCAN": 1.02, "HSE06": 1.02, "dielectric-dependent r²SCAN hybrid": 1.05}, {"member": "basal 90° Shockley partial (Si core; double period)", "r²SCAN": 1.44, "HSE06": 1.39, "dielectric-dependent r²SCAN hybrid": 1.48}, {"member": "basal 90° Shockley partial (Si core; single period)", "r²SCAN": 1.2, "HSE06": 1.13, "dielectric-dependent r²SCAN hybrid": 1.23}, {"member": "Frank partial of vacancy type (C core)", "r²SCAN": 2.05, "HSE06": 2.03, "dielectric-dependent r²SCAN hybrid": 2.1}, {"member": "Frank partial of vacancy type (Si core)", "r²SCAN": 1.75, "HSE06": 1.7, "dielectric-dependent r²SCAN hybrid": 1.79}, {"member": "threading edge (a-type) dislocation", "note": "In r²SCAN the clean cell would itself take up charge at that Fermi level, so the neutral line isn't the true reference there. Its record lists other doubts.", "r²SCAN": 4.14, "HSE06": 4.18, "dielectric-dependent r²SCAN hybrid": 4.22}], "agreement": {"margin": 0.03, "all methods": {"on_each_member's_sign": {"agree": 9, "disagree": 0}, "on_each_pair's_order": {"agree": 35, "disagree": 0, "too_close_to_tell": 1}}, "HSE06 against r²SCAN": {"on_each_member's_sign": {"agree": 9, "disagree": 0}, "on_each_pair's_order": {"agree": 35, "disagree": 0, "too_close_to_tell": 1}, "mean_difference": -0.0211, "mean_absolute_difference_as_percent_of_the_mean_size": 2.1, "mean_absolute_difference_in_changes_between_members_as_percent_of_their_mean_size": 4.1}, "dielectric-dependent r²SCAN hybrid against r²SCAN": {"on_each_member's_sign": {"agree": 9, "disagree": 0}, "on_each_pair's_order": {"agree": 35, "disagree": 0, "too_close_to_tell": 1}, "mean_difference": 0.04, "mean_absolute_difference_as_percent_of_the_mean_size": 2.4, "mean_absolute_difference_in_changes_between_members_as_percent_of_their_mean_size": 2.1}}}]}